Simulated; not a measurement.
{"formula": "CoMn2Ti2S8", "space_group": "C2/m", "property": "orbital make-up of the electronic states", "method": {"name": "r²SCAN, with Löwdin's projections of the states", "program": "our DFT code", "known_error": "In our tests on 61 crystals, our DFT code and VASP agreed within 0.05 eV on a centre and 1 point on a share nine times in ten, but another choice of orbitals often changes a share by 10 to 60% of itself, and typically moves a centre by 0.1 eV, or by 0.3 for an early metal's d and 0.7 for a metal's p."}, "notes": ["Our DFT code projects the states on free atoms' orbitals, made orthogonal by Löwdin's method, and our own script averages over energy, so counts and shares are approximate.", "A shell's centre is the mean energy of the middle 80% of its filled states, over all its element's atoms, and its marks are the means around their 10% and 90% points. Its count includes its share of the bonds, so a formally empty shell has one too.", "Energies are from the Fermi level, and states are counted down to −12 eV, or −17 for Ti 3d and S 3p. A shell may have gaps between its marks, so its centre is a mean and needn't be a level. Weight in a distant band can pull a mark far out, and the centre too.", "Densities of states are of both spins, and are converged to about 5%, except beside narrow peaks and in dips. Those at the Fermi level are averaged over about 0.1 eV, so beside a steep edge they take in its tail.", "The rest of the states lies in shells that aren't named, such as most elements' outer s, or in no orbital, as between the atoms. Most metals' empty p shells aren't projected on, so their neighbours' counts and shares take in part of that weight.", "The remaining notes are on the crystal's structure and ground state.", "Without a U, r²SCAN can turn an insulating sulfide or selenide with moments into a metal, as r²SCAN did GaV₄S₈ in our tests, though most such metals had no gap in HSE06 either.", "r²SCAN can give a metal moments that are too large, or that the real one lacks, and can choose the wrong order."], "values": {"filled_shells": {"Co 3d": {"electrons_per_atom": 7.7, "centre_eV": -1.85, "lower_mark_eV": -4.3, "upper_mark_eV": -0.6}, "Mn 3d": {"electrons_per_atom": 5.3, "centre_eV": -3.69, "lower_mark_eV": -5.2, "upper_mark_eV": -1.7}, "Ti 3d": {"electrons_per_atom": 2.6, "centre_eV": null, "lower_mark_eV": null, "upper_mark_eV": -1.1}, "S 3p": {"electrons_per_atom": 4.6, "centre_eV": -3.57, "lower_mark_eV": -5.6, "upper_mark_eV": -1.4}}, "states_at_the_fermi_level_per_eV_per_atom": 0.25, "mean_states_per_eV_per_atom_in_ranges_from_the_fermi_level": {"−1.5 to 0 eV": 0.49, "−0.3 to 0 eV": 0.26, "0 to 0.3 eV": 0.26, "0 to 1.5 eV": 0.61}, "shares_at_the_fermi_level_percent": {"S 3p": 45, "Mn 3d": 23, "Ti 3d": 20, "Co 3d": 7, "the rest": 5}, "states_at_the_fermi_level_per_eV_per_atom_of_its_element": {"Co 3d": 0.22, "Mn 3d": 0.37, "Ti 3d": 0.33, "S 3p": 0.18}}, "structure": {"cell": {"a": 11.128, "b": 6.912, "c": 8.027, "beta": 132.24}, "sites": [["Co", "2a", 0, 0, 0], ["Mn", "4h", 0, 0.2607, 0.5], ["Ti", "4i", 0.2623, 0, 0.0162], ["S", "4i", 0.0261, 0, 0.3254], ["S", "4i", 0.4578, 0, 0.6681], ["S", "8j", 0.2067, 0.2447, 0.17]], "relaxed_in": "r²SCAN", "starting_structure": "a calculated one, made by putting other elements into a structure from the Materials Project or the Crystallography Open Database and relaxing it with the learned potential PET-OMat"}, "ground_state": {"method": "r²SCAN", "program": "our DFT code", "energy_above_hull_meV_per_atom": 60, "magnetic_order": "ferromagnetic"}, "notes_on_the_results": {"notes": ["Part of Ti 3d lies far down, among the s bands, which pull its lower mark down to −8.7 eV, and can pull its centre too, which comes out at −3.49 eV, so neither is given as a value.", "Within 1.5 eV of the Fermi level the density of states, per eV and atom and averaged over about 0.1 eV, is highest (1.02) at the upper end of that range. Within 1.5 eV of the Fermi level it is lowest (0.21) at −0.30 eV."]}, "run_times": {"this_property": ["Our DFT code, r²SCAN single point with density of states (13 atoms, 7×7×7 k-mesh, 13×13×13 k-mesh for the density of states, spin-polarised): 2.1 min on 16 vCPUs (AMD EPYC)."]}}